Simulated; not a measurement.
{"formula": "Bi7O5F11", "space_group": "C2", "property": "relaxed structure and ground state", "method": {"name": "BLYP", "program": "dft", "in_general": "The crystal is relaxed with density functional theory in a plane-wave PAW code, using BLYP, a GGA functional, with spin. DFT starts from a learned potential's guess (PET-MAD or PET-OMat) where that lies near the starting structure, and from the starting structure too where the guess goes far. A few collinear magnetic orders are tried wherever a moment survives, and the relaxation keeps the starting symmetry unless such an order lowers it. All this is at 0 K, for perfectly ordered crystals, without zero-point energy, spin–orbit coupling, a Hubbard U or long-range dispersion forces.", "caveats": ["Spin–orbit coupling, which is left out, may narrow this gap. In our tests on 266 insulators with bismuth, pooled over methods from PBE and r²SCAN to hybrids and G₀W₀, it took 0.45 eV off the gap in the median, and up to 1.7."]}, "values": {"volume_Å3_per_atom": 16.3, "density_g_per_cm3": 7.76, "formation_energy_eV_per_atom": -2.058, "band_gap_eV": 3.87, "least_direct_gap_eV": 3.87, "magnetic_order": "none"}, "structure": {"cell": {"a": 13.755, "b": 5.8, "c": 9.456, "beta": 96.3}, "sites": [["Bi", "2a", 0, 0, 0], ["Bi", "4c", 0.0666, 0.6136, 0.7152], ["Bi", "4c", 0.1267, 0.0162, 0.4242], ["Bi", "4c", 0.1938, 0.605, 0.1371], ["O", "2b", 0, 0.8076, 0.5], ["O", "4c", 0.0588, 0.8322, 0.2256], ["O", "4c", 0.1057, 0.7361, 0.9496], ["F", "2b", 0, 0.2944, 0.5], ["F", "4c", 0.0601, 0.3468, 0.2161], ["F", "4c", 0.1489, 0.9561, 0.6914], ["F", "4c", 0.1801, 0.2493, 0.9854], ["F", "4c", 0.1939, 0.6683, 0.4655], ["F", "4c", 0.2505, 0.954, 0.2493]], "relaxed_in": "BLYP", "starting_structure": "a measured one from the Crystallography Open Database", "before_relaxation": {"space_group": "C2", "cell": {"a": 13.524, "b": 5.529, "c": 9.189, "beta": 96.17}, "sites": [["Bi", "2a", 0, 0, 0], ["Bi", "4c", 0.0689, 0.6034, 0.7129], ["Bi", "4c", 0.1258, 0.0182, 0.4208], ["Bi", "4c", 0.1939, 0.5904, 0.1396], ["O", "2b", 0, 0.7394, 0.5], ["O", "4c", 0.076, 0.8084, 0.23], ["O", "4c", 0.101, 0.7234, 0.958], ["F", "2b", 0, 0.3204, 0.5], ["F", "4c", 0.053, 0.3134, 0.215], ["F", "4c", 0.141, 0.9934, 0.703], ["F", "4c", 0.181, 0.2354, 0.983], ["F", "4c", 0.195, 0.6744, 0.446], ["F", "4c", 0.245, 0.9864, 0.233]]}}, "measured": ["Measured at 293 K: a = 13.524 Å, b = 5.529 Å, c = 9.189 Å and β = 96.17° (European Journal of Solid State and Inorganic Chemistry 31, 943, 1994; COD 6000685). The relaxed volume is 9.8% larger. In the measured cell, the relaxed fractional coordinates put the farthest atom 0.35 Å from its measured place. One F atom's nearest neighbours in the measured crystal include O at 2.32 Å, and in the relaxed one those two lie 2.98 Å apart."], "notes_on_the_results": {"notes": ["Relaxed Bi₇O₅F₁₁: space group C2, 23 atoms in the primitive cell, 16.30 Å³ per atom, 7.76 g/cm³", "Neighbours: Bi1 has 4 O (2 at 2.20 and 2 at 2.40 Å) and 4 F (2 at 2.88 and 2 at 2.92 Å). Bi2 has 3 O (1 at 2.26, 1 at 2.33 and 1 at 2.42 Å) and 4 F at 2.31 to 2.83 Å [1 more F at 3.11 Å]. Bi3 has 6 F (1 at 2.24 and 5 at 2.53 to 2.83 Å) and 2 O at 2.27 and 2.30 Å. Bi4 has 2 O at 2.17 and 2.50 Å and 5 F at 2.34 to 2.70 Å [1 more F at 3.13 Å]. O1 and O2 have 4 Bi at 2.26 to 2.50 Å. O3 has 3 Bi (1 at 2.17, 1 at 2.20 and 1 at 2.33 Å). F1 and F2 have 4 Bi at 2.47 to 2.92 Å. F3 and F6 have 3 Bi at 2.31 to 2.70 Å. F4 has 3 Bi (1 at 2.34, 1 at 2.51 and 1 at 2.88 Å, the nearest two 124° apart). F5 has 2 Bi at 2.24 and 2.72 Å (134° apart). The shortest Bi–Bi distance is 3.64 Å.", "DFT ends in this structure both from the starting structure and from a learned potential's guess.", "Formation energy: −2.058 eV per atom, from rhombohedral Bi (space group R-3m), O₂ molecules and F₂ molecules.", "Magnetism: no moments survive from a start with parallel spins.", "Band gap (BLYP): 3.87 eV, direct, at the zone-boundary point k = (0, 0, 0.5). Spin–orbit coupling, which is left out, may narrow this gap. In our tests on 266 insulators with bismuth, pooled over methods from PBE and r²SCAN to hybrids and G₀W₀, it took 0.45 eV off the gap in the median, and up to 1.7. Here k is in the reciprocal axes of the conventional cell."]}, "run_times": {"this_calculation": ["The learned potential PET-MAD, first guess at the structure, which DFT may not use (23 atoms): 12 s on 4 vCPUs (AMD EPYC).", "BLYP single point, 2 runs (23 atoms, 30 k-points, spin-polarised): 18 s each on 4 vCPUs (AMD EPYC).", "BLYP relaxation, 2 runs (23 atoms): 12 s (108 k-points, 2 steps) and 41 s (30 k-points, 9 steps) on 16 vCPUs.", "BLYP relaxation, 2 runs (23 atoms, 24 k-points): 28 s (7 steps) and 30 s (5 steps) on 4 vCPUs (AMD EPYC).", "BLYP single point with band energies, 2 runs (23 atoms, 24 k-points): 12 s (bands at 50 k-points) and 17 s (bands at 78 k-points) on 16 vCPUs (AMD EPYC).", "BLYP single point with band energies (23 atoms, 24 k-points, bands at 15 k-points): 18 s on 4 vCPUs (AMD EPYC).", "Together these used 30 vCPU-minutes."]}}